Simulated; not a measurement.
{"film": "amorphous As₂Se₃", "guest": "Ru", "method": "Plane-wave PAW DFT in our DFT code, at Γ, in fixed periodic cells with one added atom of the guest. Many starts were proposed by a learned potential, and r²SCAN found every structure here, with a cutoff of 330 eV, coarse grids and a held total spin. Energies are single points at those structures, with a free spin and the program's search for lower electronic states, in r²SCAN, r²SCAN+rVV10 and PBEsol at 570 eV, and in HSE06 and DD-PBE0 at 510 eV. (The cutoffs are smooth, and the program's warnings quote their upper ends, 10% higher.) Another method may prefer another site, spin or path than r²SCAN's. DD-PBE0 is PBE0 with 1/ε∞ of exact exchange, here 0.13. A full shell with a wide gap was tested for a magnetic state only in r²SCAN. There is no spin–orbit coupling, and no thermal or zero-point term. A cell's highest filled and lowest empty Kohn–Sham levels are given where they lie at the guest, shifted for its images, which can put them outside the gap.", "cells": "The film is modelled by 6 periodic cells, with no surface, which were chosen from 10 for a low energy and a wide gap. First a learned NEP potential quenched them from the melt at a median rate of about 0.5 K/ps under 0.3 GPa, and the learned PET-MAD-S 1.6 annealed those. r²SCAN, in an earlier build of our DFT code, then aged each by keeping whichever of over 100 local disturbances lowered it, and r²SCAN+rVV10 relaxed it to zero stress. This record uses 2 of them.", "check_against_measurements": "We found no measured energy of solution or charge level to check these against. The charges missed their comparison: cells with Cu, Ag or Au are stablest at −1 at mid-gap, while tracers of all three drift as about +1 in the real glass. In HSE06, +1 lies under 0.1 eV higher (4% of the gap or less). The guest's Bader charge is nearly the same at both, so the glass holds the two further electrons. Ten ions' bonds in silica, two silicate glasses and As₂Se₃ were a mean of 3.7% from those in X-ray absorption, and mostly too long, which missed our mark of 3%. The measured ions have compensating charges nearby, which these lack, and six are in a glass of another composition.", "known_errors": "Cells scatter by a median 0.14 eV, and in 10 trials another seed's first search moved the stablest energy by a mean of 0.15 eV (each about 6% of a typical one), and at worst by 0.65 eV. In cells four times as large, 9 energies at charge +1 moved by a mean of 0.02 eV (about 1%), 16 at +2 by 0.10 eV (2%), and 10 at higher charges by 0.25 eV (5%), and at worst by 0.53 eV. About a tenth of charged sites have a potential that is centred away from the guest, and can be further off. VASP's r²SCAN, at the same structures, differed from 21 energies of solution by a mean of 0.04 eV (1.5%). A search twice as hard found a site over 0.1 eV lower for 16 of 81 charges, and ended that much higher for 3. Real films have rarer and deeper sites, and other defects, than a few small cells do, and their density may differ.", "film_alone": {"atoms_in_a_cell": {"As": 42, "Se": 63}, "density_g_per_cm3": 4.47, "r²SCAN_permittivity_at_Γ_as_a_median_of_three_cells": {"static": 10.57, "optical": 7.47}, "gap_at_Γ_eV": {"r²SCAN": 1.52, "r²SCAN+rVV10": 1.5, "PBEsol": 1.23, "HSE06": 2.0, "DD-PBE0": 2.0}, "flaws_summed_over_these_cells": {"As with 4 bonds": 1, "Se with 3 bonds": 2, "Se with 1 bonds": 1}}, "definitions": "An energy of solution is that of moving one atom from its own crystal (hcp Ru, relaxed in each semilocal method on a dense mesh), or from the vacuum, to the lowest site found in a cell. Any electrons go to or from the middle of that method's gap. A real contact sets another Fermi level, and each eV higher adds the charge × 1 eV, so a negative energy needn't mean that the metal dissolves. A charge is the whole cell's, and needn't be the guest's oxidation state. Its images are corrected by Kumagai and Oba's scheme. Charges from −1 to +4 were tried. A learned potential relaxed over 100 starts in a cell, in its voids and its bonds, and at each charge r²SCAN relaxed the lowest few and some others. The guest replaces no atom, so a slow reaction with the film could end lower. A charge has values only if r²SCAN leaves no loose electron, hole or spin in the film in at least half of the cells, though the film's own bonds may take up or give a pair of electrons. A level under 0 or over the gap lies in a band. Two of the film's atoms count as bonded up to 0.33 Å over their covalent radii's sum, unless both are Si, Ge, B or P and they share two or more N, O or C neighbours. A bond is listed as broken or made only if their distance also changes by over 0.5 Å, and a metal's contacts with metals, Si or Ge aren't listed.", "stablest_charge_at_mid-gap": {"r²SCAN": "0", "r²SCAN+rVV10": "0", "PBEsol": "−1", "HSE06": "0", "DD-PBE0": "0"}, "its_mean_energy_of_solution_eV": {"from_its_crystal": {"r²SCAN": -0.34, "r²SCAN+rVV10": -0.33, "PBEsol": -0.2}, "from_the_free_atom": {"r²SCAN": -6.61, "r²SCAN+rVV10": -7.0, "PBEsol": -7.97, "HSE06": -5.82, "DD-PBE0": -6.26}}, "references'_moments_μB": {"the_free_atom": 4.0}, "mean_charge_levels_over_the_valence_edge_eV": {"r²SCAN": {"+4/+3": -0.38, "+3/+2": -0.3, "+2/+1": 0.34, "+1/0": 0.35, "0/−1": 0.81}, "r²SCAN+rVV10": {"+4/+3": -0.39, "+3/+2": -0.3, "+2/+1": 0.34, "+1/0": 0.34, "0/−1": 0.8}, "PBEsol": {"+4/+2": -0.34, "+2/0": 0.35, "0/−1": 0.56}, "HSE06": {"+4/+2": -0.06, "+2/0": 0.65, "0/−1": 1.07}, "DD-PBE0": {"+4/+2": -0.05, "+2/0": 0.67, "0/−1": 1.07}}, "methods_agree_on": {"the_stablest_charge": false, "the_sign_from_its_crystal": true, "the_sign_from_the_free_atom": true}, "by_charge": {"−1": {"mean_from_its_crystal_eV": {"r²SCAN": -0.29, "r²SCAN+rVV10": -0.28, "PBEsol": -0.2}, "mean_from_the_free_atom_eV": {"r²SCAN": -6.56, "r²SCAN+rVV10": -6.95, "PBEsol": -7.97, "HSE06": -5.75, "DD-PBE0": -6.19}, "r²SCAN_lowest_sites": {"cell 1": {"from_its_crystal_eV": -0.4, "charge_correction_in_that_eV": 0.12, "film's_bonds_changed": {"broken": {"As–Se": 5}, "made": {"As–As": 1, "As–Se": 1}}, "neighbours_Å": "Se 2.42, As 2.44, Se 2.49, Se 2.49, As 2.51, Se 2.67", "guest's_Bader_charge_e": 0.39, "cell's_moment_μB": 1.0, "guest's_Hirshfeld_moment_μB": 0.57, "lowest_empty_level": {"over_the_film's_valence_edge_eV": 1.2, "share_on_the_guest": 0.43}, "atoms_within_3.6_Å_of_the_guest_xyz": "Se -1.24 -0.99 1.83; As -0.53 2.34 0.46; Se -1.97 0.04 -1.52; Se 1.51 0.78 -1.82; As 1.85 -0.11 1.69; Se 0.53 -2.40 -1.03"}, "cell 2": {"from_its_crystal_eV": -0.17, "charge_correction_in_that_eV": 0.1, "film's_bonds_changed": {"broken": {"As–Se": 2}}, "neighbours_Å": "Se 2.42, As 2.43, As 2.46, Se 2.51, As 2.54, As 2.59", "guest's_Bader_charge_e": 0.19, "cell's_moment_μB": 1.0, "guest's_Hirshfeld_moment_μB": 0.42, "lowest_empty_level": {"over_the_film's_valence_edge_eV": 0.92, "share_on_the_guest": 0.3}, "atoms_within_3.6_Å_of_the_guest_xyz": "Se -0.78 1.56 -1.67; As -0.56 1.54 1.80; As 2.36 0.62 0.28; Se 0.33 -1.92 1.58; As -2.28 -1.11 -0.13; As 0.72 -1.12 -2.22; Se -2.85 1.87 1.10"}}}, "0": {"mean_from_its_crystal_eV": {"r²SCAN": -0.34, "r²SCAN+rVV10": -0.33, "PBEsol": -0.14}, "mean_from_the_free_atom_eV": {"r²SCAN": -6.61, "r²SCAN+rVV10": -7.0, "PBEsol": -7.91, "HSE06": -5.82, "DD-PBE0": -6.26}, "r²SCAN_lowest_sites": {"cell 1": {"from_its_crystal_eV": -0.26, "film's_bonds_changed": {"broken": {"As–Se": 5}, "made": {"As–As": 1, "As–Se": 1}}, "neighbours_Å": "As 2.42, Se 2.46, Se 2.48, As 2.50, Se 2.50, Se 2.63", "guest's_Bader_charge_e": 0.41, "cell's_moment_μB": 2.0, "guest's_Hirshfeld_moment_μB": 0.74, "atoms_within_3.6_Å_of_the_guest_xyz": "As -0.77 2.23 0.54; Se -1.09 -1.01 1.95; Se 1.48 0.71 -1.86; As 1.94 -0.14 1.57; Se -2.03 -0.01 -1.46; Se 0.51 -2.41 -0.92"}, "cell 2": {"from_its_crystal_eV": -0.42, "film's_bonds_changed": {"broken": {"As–Se": 11}, "made": {"As–Se": 9}}, "neighbours_Å": "Se 2.41, Se 2.46, Se 2.47, As 2.48, As 2.49, Se 2.61", "guest's_Bader_charge_e": 0.27, "cell's_moment_μB": 0, "atoms_within_3.6_Å_of_the_guest_xyz": "Se 0.69 -2.31 -0.09; Se -0.07 0.50 -2.41; Se -0.13 -0.07 2.47; As -2.41 -0.59 0.03; As 2.33 0.71 0.52; Se 0.12 2.61 -0.05"}}}, "+1": {"mean_from_its_crystal_eV": {"r²SCAN": 0.08, "r²SCAN+rVV10": 0.08, "PBEsol": 0.19}, "mean_from_the_free_atom_eV": {"r²SCAN": -6.2, "r²SCAN+rVV10": -6.59, "PBEsol": -7.58, "HSE06": -5.43, "DD-PBE0": -5.87}, "r²SCAN_lowest_sites": {"cell 1": {"from_its_crystal_eV": 0.24, "charge_correction_in_that_eV": 0.12, "film's_bonds_changed": {"broken": {"As–Se": 5}, "made": {"As–As": 1, "As–Se": 1}}, "neighbours_Å": "As 2.41, Se 2.47, Se 2.48, As 2.50, Se 2.51, Se 2.56", "guest's_Bader_charge_e": 0.4, "cell's_moment_μB": 1.0, "guest's_Hirshfeld_moment_μB": 0.51, "lowest_empty_level": {"over_the_film's_valence_edge_eV": 0.31, "share_on_the_guest": 0.22}, "atoms_within_3.6_Å_of_the_guest_xyz": "As -0.92 2.16 0.55; Se 1.50 0.61 -1.87; Se -1.10 -1.00 1.98; As 1.94 -0.19 1.56; Se -2.07 -0.04 -1.42; Se 0.45 -2.39 -0.80"}, "cell 2": {"from_its_crystal_eV": -0.08, "charge_correction_in_that_eV": 0.1, "film's_bonds_changed": {"broken": {"As–Se": 11}, "made": {"As–Se": 10}}, "neighbours_Å": "As 2.44, Se 2.44, Se 2.48, Se 2.49, As 2.51, Se 2.59", "guest's_Bader_charge_e": 0.31, "cell's_moment_μB": 1.0, "guest's_Hirshfeld_moment_μB": 0.2, "atoms_within_3.6_Å_of_the_guest_xyz": "As -2.35 -0.63 -0.17; Se 0.70 -2.34 -0.07; Se 0.01 0.52 -2.42; Se -0.13 -0.12 2.48; As 2.35 0.68 0.56; Se 0.16 2.59 -0.04"}}}, "+2": {"mean_from_its_crystal_eV": {"r²SCAN": 0.5, "r²SCAN+rVV10": 0.49, "PBEsol": 0.38}, "mean_from_the_free_atom_eV": {"r²SCAN": -5.77, "r²SCAN+rVV10": -6.18, "PBEsol": -7.38, "HSE06": -5.13, "DD-PBE0": -5.6}, "r²SCAN_lowest_sites": {"cell 1": {"from_its_crystal_eV": 0.69, "charge_correction_in_that_eV": 0.41, "film's_bonds_changed": {"broken": {"As–Se": 4}, "made": {"As–Se": 2}}, "neighbours_Å": "As 2.44, As 2.49, Se 2.51, Se 2.52, Se 2.52, Se 2.53, Se 2.56", "guest's_Bader_charge_e": 0.36, "cell's_moment_μB": 0, "atoms_within_3.6_Å_of_the_guest_xyz": "As 1.96 1.35 0.56; As -0.98 0.68 2.18; Se -2.09 -1.35 -0.38; Se -1.04 2.26 0.35; Se 0.97 -1.74 1.54; Se 1.13 -2.14 -0.75; Se -0.45 0.68 -2.42"}, "cell 2": {"from_its_crystal_eV": 0.31, "charge_correction_in_that_eV": 0.33, "film's_bonds_changed": {"broken": {"As–Se": 12}, "made": {"As–Se": 12}}, "neighbours_Å": "Se 2.46, As 2.46, Se 2.48, Se 2.49, As 2.51, Se 2.57", "guest's_Bader_charge_e": 0.34, "cell's_moment_μB": 0, "highest_filled_level": {"over_the_film's_valence_edge_eV": -0.3, "share_on_the_guest": 0.25}, "atoms_within_3.6_Å_of_the_guest_xyz": "Se 0.66 -2.37 0.04; As -2.38 -0.46 -0.41; Se 0.15 0.49 -2.43; Se -0.21 -0.10 2.48; As 2.36 0.58 0.62; Se 0.18 2.56 0.03"}}}, "+3": {"mean_from_its_crystal_eV": {"r²SCAN": 1.55, "r²SCAN+rVV10": 1.54, "PBEsol": 1.34}, "mean_from_the_free_atom_eV": {"r²SCAN": -4.72, "r²SCAN+rVV10": -5.13, "PBEsol": -6.42, "HSE06": -3.93, "DD-PBE0": -4.49}, "r²SCAN_lowest_sites": {"cell 1": {"from_its_crystal_eV": 1.83, "charge_correction_in_that_eV": 0.85, "film's_bonds_changed": {"broken": {"As–Se": 4}, "made": {"As–Se": 3}}, "neighbours_Å": "As 2.45, As 2.49, Se 2.51, Se 2.52, Se 2.52, Se 2.53, Se 2.56", "guest's_Bader_charge_e": 0.37, "cell's_moment_μB": 1.0, "atoms_within_3.6_Å_of_the_guest_xyz": "As 1.96 1.35 0.59; As -0.97 0.68 2.19; Se -2.09 -1.34 -0.36; Se 0.97 -1.74 1.53; Se -1.03 2.27 0.36; Se 1.12 -2.14 -0.75; Se -0.45 0.69 -2.42"}, "cell 2": {"from_its_crystal_eV": 1.28, "charge_correction_in_that_eV": 0.8, "film's_bonds_changed": {"broken": {"As–Se": 13}, "made": {"As–Se": 13}}, "neighbours_Å": "Se 2.43, Se 2.49, Se 2.50, As 2.50, As 2.52, Se 2.55", "guest's_Bader_charge_e": 0.43, "cell's_moment_μB": 1.0, "guest's_Hirshfeld_moment_μB": 0.53, "lowest_empty_level": {"over_the_film's_valence_edge_eV": -0.1, "share_on_the_guest": 0.4}, "atoms_within_3.6_Å_of_the_guest_xyz": "Se 0.53 -2.36 -0.19; Se 0.10 2.48 0.24; Se 0.20 0.50 -2.44; As -2.42 -0.48 -0.43; As 2.39 0.51 0.62; Se -0.16 -0.31 2.53"}}}, "+4": {"mean_from_its_crystal_eV": {"r²SCAN": 2.7, "r²SCAN+rVV10": 2.69, "PBEsol": 2.29}, "mean_from_the_free_atom_eV": {"r²SCAN": -3.58, "r²SCAN+rVV10": -3.98, "PBEsol": -5.48, "HSE06": -3.0, "DD-PBE0": -3.49}, "r²SCAN_lowest_sites": {"cell 1": {"from_its_crystal_eV": 2.9, "charge_correction_in_that_eV": 1.52, "film's_bonds_changed": {"broken": {"As–Se": 3}, "made": {"As–Se": 2, "Se–Se": 1}}, "neighbours_Å": "As 2.39, As 2.42, Se 2.52, Se 2.53, Se 2.53, Se 2.65", "guest's_Bader_charge_e": 0.33, "cell's_moment_μB": 0, "atoms_within_3.6_Å_of_the_guest_xyz": "As 0.16 0.47 -2.34; As 1.81 1.44 0.69; Se -1.84 1.66 0.43; Se -1.57 -1.81 -0.80; Se 1.65 -1.92 0.00; Se -0.20 -0.06 2.64"}, "cell 2": {"from_its_crystal_eV": 2.49, "charge_correction_in_that_eV": 1.39, "film's_bonds_changed": {"broken": {"As–Se": 13}, "made": {"As–Se": 14}}, "neighbours_Å": "Se 2.42, Se 2.49, As 2.50, Se 2.50, Se 2.52, As 2.52", "guest's_Bader_charge_e": 0.44, "cell's_moment_μB": 2.0, "guest's_Hirshfeld_moment_μB": 0.57, "atoms_within_3.6_Å_of_the_guest_xyz": "Se 0.53 -2.36 -0.14; Se 0.20 0.50 -2.44; As -2.41 -0.53 -0.42; Se 0.10 2.49 0.24; Se -0.23 -0.17 2.50; As 2.38 0.52 0.65"}}}}, "doubts": ["Some of these results are doubtful; see the notes after them."], "notes_on_the_results": {"doubts": ["No lower charge than the stablest was tried.", "At charge −1 in cell 1, the guest binds to or undoes a flaw of the cell's own (Se with 3 bonds), which may hold some of the charge, and may be rarer in a real film.", "At charge −1, the cells' sites rank quite differently in PBEsol than in r²SCAN, so the mean there is probably too high, and its levels unsure.", "At charge 0 in cell 1, in PBEsol, much of the spin lies in the film, away from the guest.", "At charge 0 in cell 1, the guest binds to or undoes a flaw of the cell's own (Se with 3 bonds), which may hold some of the charge, and may be rarer in a real film.", "At charge 0 in cell 2, the guest binds to or undoes a flaw of the cell's own (Se with 1 bonds, Se with 3 bonds), which may hold some of the charge, and may be rarer in a real film.", "At charge 0 in cell 2, the film ends 0.23 eV lower in r²SCAN once the guest is taken out again, and that gain isn't counted.", "At charge +1 in cell 1, the guest binds to or undoes a flaw of the cell's own (Se with 3 bonds), which may hold some of the charge, and may be rarer in a real film.", "At charge +1 in cell 2, the guest binds to or undoes a flaw of the cell's own (Se with 1 bonds, Se with 3 bonds), which may hold some of the charge, and may be rarer in a real film.", "At charge +1 in cell 2, the film ends 0.23 eV lower in r²SCAN once the guest is taken out again, and that gain isn't counted.", "At charge +2 in cell 1, the guest binds to or undoes a flaw of the cell's own (As with 4 bonds, Se with 3 bonds), which may hold some of the charge, and may be rarer in a real film.", "At charge +2 in cell 2, the guest binds to or undoes a flaw of the cell's own (Se with 1 bonds, Se with 3 bonds), which may hold some of the charge, and may be rarer in a real film.", "At charge +2 in cell 2, the film ends 0.23 eV lower in r²SCAN once the guest is taken out again, and that gain isn't counted.", "At charge +3 in cell 1, in r²SCAN, r²SCAN+rVV10, PBEsol, HSE06 and DD-PBE0, a hole lies in the film, or in a new bond between its anions.", "At charge +3 in cell 1, the program questions the state or energy in HSE06 and DD-PBE0 (gap_may_close).", "At charge +3 in cell 1, the guest binds to or undoes a flaw of the cell's own (As with 4 bonds, Se with 3 bonds), which may hold some of the charge, and may be rarer in a real film.", "At charge +3 in cell 2, the guest binds to or undoes a flaw of the cell's own (Se with 1 bonds, Se with 3 bonds), which may hold some of the charge, and may be rarer in a real film.", "At charge +3 in cell 2, the film ends 0.23 eV lower in r²SCAN once the guest is taken out again, and that gain isn't counted.", "At charge +4 in cell 1, the guest binds to or undoes a flaw of the cell's own (As with 4 bonds), which may hold some of the charge, and may be rarer in a real film.", "At charge +4 in cell 2, in r²SCAN, r²SCAN+rVV10, PBEsol, HSE06 and DD-PBE0, a hole lies in the film, or in a new bond between its anions.", "At charge +4 in cell 2, the guest binds to or undoes a flaw of the cell's own (Se with 1 bonds, Se with 3 bonds), which may hold some of the charge, and may be rarer in a real film.", "At charge +4 in cell 2, the film ends 0.23 eV lower in r²SCAN once the guest is taken out again, and that gain isn't counted."]}, "run_times": ["the guest's starting places, by geometry alone, 2 runs: 8 s each on 4 vCPUs (AMD EPYC).", "relaxations with a learned potential, and not DFT, 24 runs (106 atoms): 5 to 59 s each on one shared H100.", "relaxations at each charge, in r²SCAN at the searches' cutoff, in our DFT code, 2 runs (106 atoms): 9,484 to 17,043 s each on 16 vCPUs (Intel Xeon, Intel Xeon Platinum 8259CL).", "relaxations at each charge, in r²SCAN at the searches' cutoff, in our DFT code, 3 runs (106 atoms): 2,973 to 4,963 s each on 4 vCPUs (AMD EPYC, AMD EPYC 9755).", "single points in r²SCAN, then r²SCAN+rVV10, then PBEsol, with the search for lower states, in our DFT code, 14 runs (105 to 106 atoms): 141 to 1,728 s each on 8 vCPUs (AMD EPYC, AMD EPYC 9755, Intel Xeon).", "single points in HSE06, then DD-PBE0, with the search for lower states, in our DFT code, 2 runs (105 atoms): 23 to 62 s each on one H200.", "relaxations of the film with the guest taken out, in r²SCAN at the searches' cutoff, in our DFT code, 2 runs (105 atoms): 1,252 to 1,559 s each on 4 vCPUs (AMD EPYC 9755).", "single points in r²SCAN, with the search for lower states, in our DFT code, 2 runs (105 atoms): 805 to 888 s each on 8 vCPUs (AMD EPYC 9755).", "single points in HSE06, then DD-PBE0, with the search for lower states, in our DFT code, 12 runs (106 atoms): 54 to 80 s each on one H100.", "the free atom in r²SCAN, in our DFT code (1 atoms): 29 s on 8 vCPUs (AMD EPYC).", "the free atom in r²SCAN+rVV10, in our DFT code (1 atoms): 34 s on 8 vCPUs (AMD EPYC).", "the free atom in PBEsol, in our DFT code (1 atoms): 9 s on 8 vCPUs (AMD EPYC).", "the free atom in HSE06, in our DFT code (1 atoms): 70 s on 8 vCPUs (AMD EPYC).", "the free atom in DD-PBE0, in our DFT code (1 atoms): 64 s on 8 vCPUs (AMD EPYC).", "the guest's own crystal, relaxed in r²SCAN, in our DFT code (2 atoms): 16 s on 8 vCPUs (AMD EPYC).", "the guest's own crystal, relaxed in r²SCAN+rVV10, in our DFT code (2 atoms): 17 s on 8 vCPUs (AMD EPYC).", "the guest's own crystal, relaxed in PBEsol, in our DFT code (2 atoms): 9 s on 8 vCPUs (AMD EPYC)."]}